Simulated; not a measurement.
{"formula": "Ca3AuN", "space_group": "Pm-3m", "property": "surface energy and work function", "of": {"face": "(1 0 0)", "terminations": ["Ca2N, with CaAu at 2.40 Å beneath it as cut", "CaAu, with Ca2N at 2.40 Å beneath it as cut"]}, "method": {"name": "r²SCAN on a slab", "program": "dft", "known_error": "In our r²SCAN tests, work functions were 0.2 eV too low on average and up to 0.7 (37 faces of 16 crystals), and five elements' mean surface energies within 21% of measurement; compounds' are untested."}, "notes": ["The surface stress is rough: in our test on one face of a metal, it went from 0.8 to 1.9 N/m with the mesh and the thickness.", "The cut breaks 17.3 Ca–Au (3.40 Å) and 4.3 Ca–N (2.40 Å) bonds per nm², for the two new faces together.", "The slab's two sides differ, so its energy and stress are their means, and any pair of numbers is in the order of the terminations.", "The slab is bare and stoichiometric. A learned potential (PET-OMat) chose its cut and starting positions, from which r²SCAN relaxed it, with its middle held. A reconstruction may have been missed, and no other thickness was tried.", "The values leave out spin–orbit coupling."], "structure": {"cell": {"a": 4.804}, "sites": [["Ca", "3c", 0, 0.5, 0.5], ["Au", "1a", 0, 0, 0], ["N", "1b", 0.5, 0.5, 0.5]], "relaxed_in": "r²SCAN", "starting_structure": "a measured one from the Crystallography Open Database", "slab": {"atoms": 15, "thickness_A": 14.4, "surface_cell": {"a": 4.8, "b": 4.8, "gamma": 90.0}}}, "values": {"mean_surface_energy_J_per_m2": 0.69, "work_function_eV": [2.87, 2.87], "mean_tensile_surface_stress_averaged_over_directions_N_per_m": 0.9, "outer_atoms_move_out_from_slab_middle_A": [{"Ca": 0.05, "N": -0.09}, {"Ca": -0.04, "Au": -0.36}]}, "ground_state": {"method": "r²SCAN", "program": "dft", "energy_above_hull_meV_per_atom": 34, "magnetic_order": "none"}, "notes_on_the_results": {"notes": ["The remaining notes are on the crystal's structure and ground state.", "Spin–orbit coupling takes the ground state's density of states at the Fermi level from 0.49 to 0.38 per eV per atom."]}, "run_times": {"this_property": ["The learned potential PET-OMat, first guess at the structure, which DFT may not use (5 atoms): 11 s on 4 vCPUs (AMD EPYC).", "The learned potential PET-OMat, screening and relaxations of candidate slabs, 3 runs (at most 112 atoms): from 36 s (1 face) to 5.0 min (7 faces) on 16 vCPUs, summing to 7.2 min.", "r²SCAN relaxation in a fixed cell, 4 runs (cell with vacuum): from 15 s (15 atoms, 64 k-points, 4 steps) to 3.9 min (30 atoms, 36 k-points, 10 steps) on 16 vCPUs (AMD EPYC), summing to 8.9 min.", "r²SCAN single point, 4 runs: from 18 s (5 atoms, 1,536 k-points) to 39 s (5 atoms, 1,920 k-points) on 4 vCPUs (AMD EPYC), summing to 1.9 min.", "r²SCAN single point, 4 runs: from 22 s (10 atoms, 960 k-points) to 1.8 min (30 atoms, 64 k-points, cell with vacuum) on 16 vCPUs (AMD EPYC), summing to 5.1 min.", "Together these used 5.8 vCPU-hours.", "These runs were for 4 cuts of its faces together."]}}